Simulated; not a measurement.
{"formula": "LaPO4", "space_group": "P6_222", "property": "Seebeck coefficient against doping and temperature", "of": {"carriers": "electrons"}, "method": {"name": "Boltzmann equation at a constant relaxation time, on HSE06's bands with spin–orbit coupling, as our own script fitted them to its levels and r²SCAN's", "program": "The DFT code and BoltzTraP2 26.3.1", "known_error": "In our only tests with gaps over 1 eV in r²SCAN, on three oxides and TiCoSb, whose gaps reach 2.2 eV, it fell short of all 14 measured coefficients, typically by a third."}, "notes": ["BoltzTraP2 interpolated the bands from 79 k-points that symmetry leaves distinct, and misses further points near the edges by about 3 meV.", "Each mass is that of one parabolic band with as many electrons and the same conductivity or Seebeck coefficient.", "The values without an axis are for grains of all orientations side by side.", "While one sign of carrier conducts, the coefficient depends on how the relaxation time changes with energy, and not on its length. The second set of values has scattering in proportion to the density of states, which in doped crystals missed measurements by more, nearly always falling short, and sometimes had the wrong sign.", "The highest power factor is sought among the dopings of 10¹⁷ to 10²¹ per cm³ that give the coefficient the carriers' own sign, and leave the Fermi level within 0.5 eV of the gap.", "Doping only moves the Fermi level in the static crystal's bands, which is crude at 10²¹ per cm³. Phonon drag and polarons are left out, and whether the crystal can be so doped or so heated isn't calculated.", "The remaining notes are on the crystal's structure and ground state.", "A real form can lie above another if it is made at high pressure or temperature. DFT can also misrank two forms, as r²SCAN puts rutile above anatase, and hcp Co above bcc.", "The gap in r²SCAN is typically 20 to 30% too narrow, by our tests."], "caution": "Some of these results are doubtful; see the notes after them.", "values": {"seebeck_coefficient_microvolt_per_K": null}, "structure": {"cell": {"a": 7.239, "c": 6.464}, "sites": [["La", "3c", 0.5, 0, 0], ["P", "3d", 0.5, 0, 0.5], ["O", "12k", 0.136, 0.4477, 0.3121]], "relaxed_in": "r²SCAN", "starting_structure": "a calculated one from the Materials Project"}, "ground_state": {"method": "r²SCAN", "program": "dft", "energy_above_hull_meV_per_atom": 36, "magnetic_order": "none"}, "notes_on_the_results": {"notes": ["The fit to HSE06's levels misses by more than our check allows. So the figures are only a guide, and aren't counted as this crystal's values.", "The bands are r²SCAN's, corrected by a fit to HSE06's own levels at 48 k-points. Near the edges the fit misses a point that is left out of it by about 213 meV, on average.", "The bands have a gap of 7.15 eV, against a gap of 5.52 eV in r²SCAN with spin–orbit coupling. HSE06 places f bands only roughly, so these results would be unreliable if the narrow f bands of La lay near a band edge, which this calculation doesn't tell.", "Within 0.3 eV of their bottom, the conduction bands have minima at a point near k = (0.05, 0.05, 0.15) (2 valleys, in one spin–orbit branch) and at a point near k = (0.13, 0, 0) (one valley, in one spin–orbit branch, 0.17 eV higher). Here k is in the reciprocal axes of the conventional cell. Near the conduction band's bottom the fit misses one of HSE06's own levels by 345 meV, so a valley there may be only the fit's, and the electrons' masses and coefficients may be well off. Valleys with a barrier of under 15 meV between them count as one. Where the coupling parts the spins, a valley that is named for a point may lie beside it.", "The remaining notes are on the crystal's structure and ground state.", "The crystal lies 36 meV per atom above another structure of this formula, a measured one (COD 9001647) in space group P2_1/c."]}, "run_times": {"this_property": ["r²SCAN+SOC single point with band energies, 5 runs (18 atoms, 4×4×4 k-mesh): from 28 s (bands at 39 k-points) to 73 s (bands at 36 k-points) on 16 vCPUs, summing to 3.4 min.", "Gaussian-process model of a hybrid's correction to the bands, 5 runs: 1 to 3 s each on 4 vCPUs (AMD EPYC), summing to 10 s.", "HSE06+SOC single point with band energies, 4 runs (18 atoms, 3×3×3 k-mesh, light settings): from 2.7 min to 4.8 min (both of those: bands at 9 k-points) on 32 vCPUs (Intel Xeon), summing to 15 min.", "BoltzTraP2, band interpolation and Boltzmann transport (18 atoms, 56 bands, 79 irreducible k-points): 9 s on 4 vCPUs (AMD EPYC).", "BoltzTraP2, band interpolation and search for valleys (18 atoms, 56 bands, 79 irreducible k-points): 3 s on 4 vCPUs (AMD EPYC).", "Together these used 8.9 vCPU-hours."]}}